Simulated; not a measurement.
{"formula": "Ca2ZnSb", "space_group": "Amm2", "property": "electric field gradients and quadrupole couplings", "method": {"name": "r²SCAN+rVV10", "program": "dft", "known_error": "In our tests on 74 crystals, 83 quadrupole couplings of various elements lay typically 10% from the measured ones, and within 25% four times in five, though small ones can be far off."}, "notes": ["The gradients are for atoms at rest. Vzz is the tensor's principal value of largest size. A coupling is the size of eQVzz/h, for the isotope's tabulated quadrupole moment Q (Stone, IAEA, INDC(NDS)-0833, 2021). A site's number counts its element's sites in the structure's order.", "Spin–orbit coupling is left out, which can move the gradients at and beside Sb. In our tests it moved some heavy elements' by next to nothing, and Bi's in Bi₂Se₃ by over half."], "caution": "Some of these results are doubtful; see the notes after them.", "values": {"sites": {"Ca1": {"Vzz_1e21_V_per_m2": -0.27, "asymmetry": 0.45, "isotope": "43Ca", "quadrupole_coupling_size_MHz": 0.267, "highest_NQR_line_MHz": 0.056}, "Ca2": {"Vzz_1e21_V_per_m2": -1.48, "asymmetry": 0.92, "isotope": "43Ca", "quadrupole_coupling_size_MHz": 1.46, "highest_NQR_line_MHz": 0.284}, "Zn": {"Vzz_1e21_V_per_m2": 2.28, "asymmetry": 0.63, "isotope": "67Zn", "quadrupole_coupling_size_MHz": 6.74, "highest_NQR_line_MHz": 1.89}, "Sb": {"Vzz_1e21_V_per_m2": -9.88, "asymmetry": 0.13, "Vzz_axis": "along b", "isotope": "121Sb", "quadrupole_coupling_size_MHz": 130, "highest_NQR_line_MHz": 38.8}}}, "structure": {"cell": {"a": 4.355, "b": 4.452, "c": 11.342}, "sites": [["Ca", "2a", 0, 0, 0], ["Ca", "2b", 0.5, 0, 0.2786], ["Zn", "2a", 0, 0, 0.7235], ["Sb", "2b", 0.5, 0, 0.5648]], "relaxed_in": "r²SCAN+rVV10", "starting_structure": "a calculated one from the Alexandria database"}, "ground_state": {"method": "r²SCAN+rVV10", "program": "dft", "energy_above_hull_meV_per_atom": 114, "magnetic_order": "none"}, "notes_on_the_results": {"notes": ["By Löwdin's projections, Sb's p orbital along the axis of Vzz holds 1.47 electrons, and the two across it 1.44 each on average. These counts move charge from anions to cations, so they compare only between sites with like neighbours, and to about 0.03 electron. In our tests an imbalance of under 0.2 electron followed the gradient poorly.", "At Ca1, Ca2 and Zn, a coarser mesh of k-points may change the gradient by up to a quarter, or by 0.04 × 10²¹ V/m² where it is small.", "Where the asymmetry is near 1, Vzz's sign and axis say little."]}, "run_times": {"this_property": ["r²SCAN+rVV10 single point with electric field gradients, 2 runs (4 atoms): 18 s (3,840 k-points) and 34 s (9,600 k-points) on 16 vCPUs (AMD EPYC).", "r²SCAN+rVV10 single point (4 atoms, 1,944 k-points): 20 s on 16 vCPUs (Intel Xeon).", "Together these used 19 vCPU-minutes."]}}